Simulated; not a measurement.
{"formula": "CaSc2Co9", "space_group": "R-3m", "property": "Bader charges", "method": {"name": "r²SCAN, with Bader's analysis of the density", "program": "our DFT code", "known_error": "In our tests on over 100 crystals, our DFT code's and VASP's mean charges of an element differed by 0.01 e in the median, and by about 0.3 e at most, in perchlorates, where our DFT code's match a calculation with all the electrons."}, "notes": ["Sites are numbered by element in the order of the structure's list, and are given only where an element's atoms differ by 0.05 e or more.", "A Bader charge is not an oxidation state: in a salt it's usually smaller, and in an alloy it also counts how the atoms share the space.", "Our own script averages the atoms' charges, and gives any maximum of the density on a bond between two like atoms of a non-metal or metalloid to those atoms.", "Electrons between the atoms, as in an electride, count as an atom's unless the density has a maximum there.", "The remaining notes are on the crystal's structure and ground state.", "r²SCAN puts the magnetic metals Cr, Fe and Co too low in energy beside many of their compounds, so one that has been made can seem unstable, most of all where that element is among its competing phases.", "r²SCAN can give a metal moments that are too large, or that the real one lacks, and can choose the wrong order."], "values": {"mean_charges_e": {"Ca": 1.31, "Sc": 1.5, "Co": -0.48}, "charges_of_unlike_sites_e": {"Co1": -0.64, "Co2": -0.24, "Co3": -0.53}, "mean_basin_volumes_Å3": {"Ca": 12.0, "Sc": 10.8, "Co": 14.6}}, "structure": {"cell": {"a": 4.956, "c": 23.255}, "sites": [["Ca", "3a", 0, 0, 0], ["Sc", "6c", 0, 0, 0.1425], ["Co", "3b", 0, 0, 0.5], ["Co", "6c", 0, 0, 0.3334], ["Co", "18h", 0.1655, 0.8345, 0.2491]], "relaxed_in": "r²SCAN", "starting_structure": "a calculated one from the Alexandria database"}, "ground_state": {"method": "r²SCAN", "program": "our DFT code", "energy_above_hull_meV_per_atom": 34, "magnetic_order": "ferromagnetic"}, "run_times": {"this_property": ["Our DFT code, r²SCAN single point with Bader charges (12 atoms, 500 k-points, spin-polarised): 34 s on 16 vCPUs (AMD EPYC)."]}}